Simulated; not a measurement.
{"formula": "TiSn7O16", "space_group": "Immm", "property": "quasiparticle band gap", "method": {"name": "G₀W₀ from r²SCAN with the DFT code's correction for the incomplete basis, without phonons or spin–orbit coupling, but for the values that name the coupling", "program": "The DFT code, with the basis correction from", "known_error": "In our tests on 28 compounds of Ti, V or Cr, G₀W₀ from r²SCAN with the basis correction and the self-energy's diagonal alone missed 9 measured band gaps by 0.3 eV on average (by 6% in the median) and by 0.9 at worst, and was too wide in 7 and too narrow in 2. It lay from 0.27 eV below to 2.61 eV above the 19 measured optical gaps, which excitons can lower, and differed from them by 32% in the median. Spin–orbit coupling was included in 24 of those tests."}, "notes": ["Whether the gap is direct is left open, since the calculated cell is nearly 4 copies of a smaller one, whose bands it folds together.", "For the gap with spin–orbit coupling, each band edge is moved as the coupling moves it in r²SCAN.", "Excitons absorb light below this gap: by some tens of meV in a covalent semiconductor, by up to several tenths of an eV in an oxide, and by 1 to 4 eV where molecular ions or separate groups, such as NO₂⁻ or VO₄³⁻, hold them."], "values": {"band_gap_eV": 3.71, "gap_type": null, "least_direct_gap_eV": null, "numerical_error_eV": 0.25, "quasiparticle_weight_at_valence_top": 0.76, "quasiparticle_weight_at_conduction_bottom": 0.83, "gap_between_the_same_states_in_r²SCAN_eV": 2.33, "gap_between_the_same_states_with_bare_exchange_eV": 11.9, "band_gap_with_spin_orbit_eV": 3.72}, "structure": {"cell": {"a": 6.7, "b": 6.708, "c": 12.692}, "sites": [["Ti", "2a", 0, 0, 0], ["Sn", "2c", 0.5, 0.5, 0], ["Sn", "4i", 0, 0, 0.2474], ["Sn", "4j", 0.5, 0, 0.1236], ["Sn", "4j", 0.5, 0, 0.3757], ["O", "4e", 0.2988, 0, 0], ["O", "4f", 0.1955, 0.5, 0], ["O", "8l", 0, 0.1904, 0.1189], ["O", "8l", 0, 0.1944, 0.374], ["O", "8m", 0.3058, 0, 0.2499]], "relaxed_in": "r²SCAN", "starting_structure": "an ordered model of a disordered alloy, made by putting other elements into a structure from the Materials Project or the Crystallography Open Database and relaxing it with the learned potential PET-OMat"}, "ground_state": {"method": "r²SCAN", "program": "dft", "energy_above_hull_meV_per_atom": 15, "band_gap_eV": 2.33, "band_gap_with_spin_orbit_eV": 2.33, "magnetic_order": "none"}, "notes_on_the_results": {"notes": ["On 27 k-points, with the screening and the empty bands cut off at 100 eV, G₀W₀'s gap is an unconverged 3.39 eV between the final edge states. Extrapolating the mesh, from 9 and 27 points, changes that by 0.00 eV. The DFT code's own correction for the incomplete basis, taken from two further runs on that finer mesh, one without it and one with it and with the program's own choice of bands and screening cutoff, changes it by +0.32 eV. The numerical error is about ±0.25 eV, mostly from the basis. The basis's share of that error isn't measured for this crystal, but is taken as 40% of the correction, and at least 0.25 eV.", "The compact d levels of Ti converge very slowly with the basis in GW, so where they form a band edge, the gap rests on the DFT code's correction for that basis, and may be off by a few tenths of an eV. Its accuracy isn't established for Ti, where the error may be larger.", "Spin–orbit coupling changes r²SCAN's gap by under 0.02 eV.", "As is usual, this G₀W₀ takes only the self-energy's diagonal, and linearises the quasiparticle equation. The weights Z are from the runs without the basis correction.", "The DFT code gives the quasiparticle levels and their correction for the basis, and our own scripts extrapolate them in k-points and interpolate them onto a denser mesh of k-points."]}, "run_times": {"this_property": ["G₀W₀@r²SCAN quasiparticle energies with their ground state (24 atoms, 9 k-points, 751 bands, 100 eV screening cutoff): 25 s on 4 vCPUs (AMD EPYC).", "G₀W₀@r²SCAN quasiparticle energies with their ground state (24 atoms, 3×3×3 k-mesh, 751 bands, 100 eV screening cutoff): 22 s on 16 vCPUs (AMD EPYC).", "r²SCAN single point with band energies (24 atoms, 32 k-points, bands at 7 k-points): 12 s on 4 vCPUs (AMD EPYC).", "G₀W₀@r²SCAN quasiparticle energies without the basis correction, with their ground state (24 atoms, 3×3×3 k-mesh, 751 bands, 100 eV screening cutoff): 75 s on 4 vCPUs (Intel Xeon).", "G₀W₀@r²SCAN quasiparticle energies with the basis correction, with their ground state (24 atoms, 3×3×3 k-mesh, 500 bands, 100 eV screening cutoff): 75 s on 4 vCPUs (Intel Xeon).", "r²SCAN+SOC single point with band energies (24 atoms, 32 k-points, with a search for the band edges over many further k-points): 14 s on 16 vCPUs (AMD EPYC).", "Together these used 22 vCPU-minutes."]}}